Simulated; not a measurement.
{"title": "Infrared bands before and after a step. BH₃(g) → BH₂* + H*, at neighbouring atoms of two dimers in one row (bare Si and bare Si) on otherwise H-covered Si(001)-2×1", "sort": "dissociative adsorption", "process": "epitaxy on Si from the vapour, or its doping, pretreatment or contamination", "equation": "BH₃(g) → BH₂* + H*", "surface": "H-covered Si(001)-2×1: rows of dimers, eight to a cell. Each dangling bond bears H, except at the reacting site. The site is neighbouring atoms of two dimers in one row (Si and Si), which are bare. What it costs to uncover a site isn't counted. In the equation, * marks a group on the surface.", "molecules": ["borane"], "series": [{"series": "dissociative adsorption, as the cover of the other sites changes (reaction: BH₃(g) → BH₂* + H*; crystal: Si; face: (001)-2×1; at neighbouring atoms of two dimers in one row (bare Si and bare Si))", "what_changes": "the cover of the other sites", "here": "H"}, {"series": "dissociative adsorption, as the site changes (reaction: BH₃(g) → BH₂* + H*; crystal: Si; face: (001)-2×1; cover of the other sites: H)", "what_changes": "the site", "here": "at neighbouring atoms of two dimers in one row (bare Si and bare Si)"}, {"series": "dissociative adsorption, as the reaction changes (crystal: Si; face: (001)-2×1; cover of the other sites: H; at neighbouring atoms of two dimers in one row (bare Si and bare Si))", "what_changes": "the reaction", "here": "BH₃(g) → BH₂* + H*"}], "method": {"structures": "The slab has 7 atomic layers, and was built at the bulk's r²SCAN+rVV10 lattice constants. Its lowest two layers are held, as is the underside's ending of H. The top's reconstruction and cover were chosen, and weren't tested against others. A learned potential (or in a few steps a rule) proposed the step's product, and r²SCAN+rVV10 in our DFT code relaxed it and the surface before the step. Lower forms may exist. The periodic cell is 15.37 by 15.37 Å at 90°, with about 10 Å of vacuum along z. For this record each method relaxed all but the 64 held atoms again, in that same cell, by our quasi-Newton optimiser on VASP's forces, to 0.015 eV/Å unless a doubt says otherwise.", "dft": "Plane-wave PAW DFT in VASP 6.6.1, with a cutoff of 520 eV, the single k-point (0.25, 0.25), Gaussian smearing of 0.02 eV, a dipole correction, and no spin unless a note says so. A value is r²SCAN+rVV10's unless it names another method.", "vibrations": "Each method's force constants are from central differences of its forces, at ±0.03 Å, or ±0.015 Å for an H on C, N, O, F or another H. Only the atoms whose positions are listed move: the added and the reacting groups, some other groups whose bond to H the step stretches, shortens or turns, and some of the atoms that hold them. The others are held in place, and atoms that a translation of the slab relates share their constants.", "bands": "A band gathers nearby modes with one assignment, and gives their summed intensity and their mean wavenumber, weighted by the intensities of r²SCAN+rVV10's modes. Another method's modes, and those with every moving H replaced by D, are matched by overlap, and left out where that is poor. Modes under 300 cm⁻¹ aren't given, nor the slab's own, nor most that are dark because like groups move out of phase. A band's coupling is the kinetic energy that the held neighbours would have as free masses, as a share of its own. It's stated from 4%, where the band is less sure, and the band is left out from 8%, or from 30% for a ligand's own motion. Some that are given still lie among the slab's own phonons, and would mix with them.", "assignments": "Our code makes the assignments, by each bond's share of the potential energy and the bends' kinetic energies. Shares are rough for bends, and for bonds in a ring or a bridge, so a name with a share under half is unsure too. “On” lists a group's bonded neighbours, and a dash says nothing of a bond's order. Symmetric and antisymmetric compare a bridge's bonds to like atoms, and otherwise the like bonds of the atom that is named first. A force constant is the Cartesian one between the bond's two atoms, along the bond, and not a valence one.", "intensities": "An intensity is the usual double-harmonic one, per mole of cells, for only the named directions of the field. The normal one is from the slope of the whole cell's dipole, so it includes the slab's screening, and is that for a field in the vacuum. That slope is found from the forces in fields of ±0.1 V/Å. The in-plane one sums both directions, from PBEsol's Born charges by perturbation theory, with no dipole correction. These are rough on so few k-points, and what their sum misses zero by is taken off the slab's own heavy atoms. ", "anharmonicity": "“With anharmonicity” is an estimate for stretches of H, which takes each bond as a Morse oscillator whose exponent is from DFT's forces at ±0.06 Å, with one exponent for all of a carbon's H. It's rough for hydrogen-bonded groups."}, "known_errors": ["Against 31 measured bands of groups on semiconductors, r²SCAN+rVV10's wavenumbers (with anharmonicity for stretches of H, and otherwise harmonic) are a median 0.6% off, or 12 cm⁻¹, with 12 too high. 30 are within 6%, and the worst is 7% off. Of 23 differences of 20 cm⁻¹ or more between like bands, 23 have the right sign, and their median error is 30%. That passed our marks, which were a median of 2.5%, nine in ten within 6%, four signs in five, and differences to 50%.", "Intensities weren't checked on surfaces. In 21 measured bands of 8 small gases, r²SCAN+rVV10's are a median 18% off, and lie between 0.7 and 1.6 times the measured ones, which are themselves unsure by 10 to 20%.", "On 10 structures, letting one more shell of atoms move moved the bands above 1200 cm⁻¹ by a median of under 0.1% (at most 0.9%), and moved or split the lower ones by a median 0.7% (at most 7.4%). The former's intensities of over 10 km/mol changed by a median of under 1% (at most 87%).", "On 10 structures, a cutoff of 800 eV with finer grids (or on a metal a finer k-mesh and semicore shells) moved the bands above 1200 cm⁻¹ by a median 0.4% (at most 0.9%), and moved or split the lower ones by a median 0.2% (at most 2.1%). The former's intensities of over 10 km/mol changed by a median 3% (at most 25%).", "Wavenumbers are unscaled, and are for this one structure at rest, with its periodic images moving in phase. Overtones, Fermi resonances, line widths, temperature, other conformers and sites, and coupling to groups that are held are all left out."], "after_the_step": {"moving_atoms": "BSi₃H₃", "modes_given": "10 of 21", "bands": [{"assignment": "antisymmetric B–H stretch of BH₂ on two Si", "at": "B159", "modes": 1, "harmonic_per_cm": {"r²SCAN+rVV10": 2645, "rev-vdW-DF2": 2585, "PBEsol": 2574}, "with_anharmonicity_per_cm": 2545, "harmonic_with_D_per_cm": 1976, "normal_intensity_km_per_mol": {"r²SCAN+rVV10": 7.3, "rev-vdW-DF2": 6.6, "PBEsol": 3.9}, "in_plane_intensity_km_per_mol": {"PBEsol": 58}, "bond_Å": {"r²SCAN+rVV10": 1.193, "rev-vdW-DF2": 1.2, "PBEsol": 1.206}, "force_constant_eV_per_Å2": 22.1}, {"assignment": "symmetric B–H stretch of BH₂ on two Si", "at": "B159", "modes": 1, "harmonic_per_cm": {"r²SCAN+rVV10": 2542, "rev-vdW-DF2": 2482, "PBEsol": 2460}, "with_anharmonicity_per_cm": 2441, "harmonic_with_D_per_cm": 1841, "normal_intensity_km_per_mol": {"r²SCAN+rVV10": 5.3, "rev-vdW-DF2": 4.0, "PBEsol": 2.2}, "in_plane_intensity_km_per_mol": {"PBEsol": 140}, "bond_Å": {"r²SCAN+rVV10": 1.197, "rev-vdW-DF2": 1.205, "PBEsol": 1.211}, "force_constant_eV_per_Å2": 21.5}, {"assignment": "Si–H stretch of SiH on three Si", "at": "Si11", "modes": 1, "harmonic_per_cm": {"r²SCAN+rVV10": 2187, "rev-vdW-DF2": 2110, "PBEsol": 2121}, "with_anharmonicity_per_cm": 2107, "harmonic_with_D_per_cm": 1573, "bond_Å": {"r²SCAN+rVV10": 1.487, "rev-vdW-DF2": 1.499, "PBEsol": 1.501}, "force_constant_eV_per_Å2": 16.6}, {"assignment": "scissor of BH₂ on two Si", "at": "B159", "modes": 1, "harmonic_per_cm": {"r²SCAN+rVV10": 1095, "rev-vdW-DF2": 1062, "PBEsol": 1021}, "harmonic_with_D_per_cm": 853}, {"assignment": "wag of BH₂ on two Si", "at": "B159", "modes": 1, "harmonic_per_cm": {"r²SCAN+rVV10": 831, "rev-vdW-DF2": 796, "PBEsol": 753}, "harmonic_with_D_per_cm": 628}, {"assignment": "Si–B stretch of BH₂ on two Si", "at": "B159", "modes": 1, "harmonic_per_cm": {"r²SCAN+rVV10": 724, "rev-vdW-DF2": 706, "PBEsol": 718}, "harmonic_with_D_per_cm": 665, "normal_intensity_km_per_mol": {"r²SCAN+rVV10": 0.0, "rev-vdW-DF2": 0.0, "PBEsol": 0.3}, "bond_Å": {"r²SCAN+rVV10": 1.922, "rev-vdW-DF2": 1.928, "PBEsol": 1.917}, "force_constant_eV_per_Å2": 14.5}, {"assignment": "bend of SiH on three Si", "at": "Si11", "modes": 1, "harmonic_per_cm": {"r²SCAN+rVV10": 676, "rev-vdW-DF2": 652, "PBEsol": 642}, "harmonic_with_D_per_cm": 497, "normal_intensity_km_per_mol": {"r²SCAN+rVV10": 0.1, "rev-vdW-DF2": 0.1, "PBEsol": 0.1}}, {"assignment": "bend of SiH on three Si", "at": "Si11", "modes": 1, "harmonic_per_cm": {"r²SCAN+rVV10": 607, "rev-vdW-DF2": 577, "PBEsol": 572}, "harmonic_with_D_per_cm": 457, "normal_intensity_km_per_mol": {"r²SCAN+rVV10": 0.1, "rev-vdW-DF2": 0.1, "PBEsol": 0.1}}, {"assignment": "rock of BH₂ on two Si", "at": "B159", "modes": 1, "harmonic_per_cm": {"r²SCAN+rVV10": 595, "rev-vdW-DF2": 581, "PBEsol": 548}, "harmonic_with_D_per_cm": 485, "normal_intensity_km_per_mol": {"r²SCAN+rVV10": 0.0, "rev-vdW-DF2": 0.0, "PBEsol": 0.0}}, {"assignment": "twist of BH₂ on two Si", "at": "B159", "modes": 1, "harmonic_per_cm": {"r²SCAN+rVV10": 545, "rev-vdW-DF2": 539, "PBEsol": 585}, "harmonic_with_D_per_cm": 395, "normal_intensity_km_per_mol": {"r²SCAN+rVV10": 0.0, "rev-vdW-DF2": 0.0, "PBEsol": 0.3}}], "agreement": "rev-vdW-DF2's wavenumbers lie a mean 3.0% below r²SCAN+rVV10's, and it agrees on the order of 12 of 12 pairs of bands 20 to 200 cm⁻¹ apart. PBEsol's wavenumbers lie a mean 3.7% below r²SCAN+rVV10's, and it agrees on the order of 10 of 12 pairs of bands 20 to 200 cm⁻¹ apart.", "positions_Å": "Si11 8.40 7.63 13.73; Si15 8.47 11.65 13.76; Si27 7.76 9.60 12.58; B159 7.35 10.55 14.87; H160 7.88 7.49 15.12; H161 6.16 10.64 14.76; H162 7.82 9.78 15.64"}, "difference_spectrum": {"about": "r²SCAN+rVV10's harmonic spectrum of the moving groups alone, after the step less before, for a field along the normal, with Gaussian lines 20 cm⁻¹ wide at half height. These are its largest peaks above 950 cm⁻¹ that come from the bands given, each as the km/mol of one line of the same height. A band that only shifts makes a loss beside a gain, though one of the two can be too low or too weak to be listed. Gases aren't included. Nor are any groups that were held, whose intensities can change by as much or more, as an adsorbate screens or turns them.", "peaks": [{"per_cm": 2645, "gain": 7.3, "mostly": "antisymmetric B–H stretch of BH₂ on two Si"}, {"per_cm": 2542, "gain": 5.3, "mostly": "symmetric B–H stretch of BH₂ on two Si"}, {"per_cm": 2187, "mostly": "Si–H stretch of SiH on three Si"}, {"per_cm": 1095, "mostly": "scissor of BH₂ on two Si"}]}, "notes": ["No bands were calculated before the step, where the reacting site has only bare atoms."], "run_times": ["r²SCAN+rVV10 relaxation in VASP, after a rough warm-up in PBEsol (162 atoms): 1,672 s on 32 vCPUs (Intel Xeon).", "r²SCAN+rVV10 force constants and dipole derivatives by finite differences in VASP, after a rough warm-up in PBEsol, 2 runs (162 atoms): 8,162 to 9,122 s each on 32 vCPUs (AMD EPYC).", "r²SCAN+rVV10 forces in two fields along the normal in VASP, after a rough warm-up in PBEsol (162 atoms): 956 s on 32 vCPUs (AMD EPYC).", "rev-vdW-DF2 relaxation in VASP, after a rough warm-up in PBEsol (162 atoms): 1,528 s on 16 vCPUs (Intel Xeon).", "rev-vdW-DF2 force constants and dipole derivatives by finite differences in VASP, after a rough warm-up in PBEsol (162 atoms): 12,939 s on 16 vCPUs (AMD EPYC).", "rev-vdW-DF2 forces in two fields along the normal in VASP, after a rough warm-up in PBEsol (162 atoms): 1,595 s on 16 vCPUs (AMD EPYC).", "PBEsol relaxation in VASP, after a rough warm-up in PBEsol (162 atoms): 1,115 s on 16 vCPUs (AMD EPYC).", "PBEsol force constants and dipole derivatives by finite differences in VASP, after a rough warm-up in PBEsol (162 atoms): 6,305 s on 16 vCPUs (AMD EPYC).", "PBEsol Born charges by perturbation theory in VASP, after a rough warm-up in PBEsol (162 atoms): 1,959 s on 16 vCPUs (AMD EPYC).", "PBEsol forces in two fields along the normal in VASP, after a rough warm-up in PBEsol (162 atoms): 670 s on 16 vCPUs (AMD EPYC)."]}